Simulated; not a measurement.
{"formula": "SrLa2Au", "space_group": "P4mm", "property": "magnetic moments under pressure", "method": {"name": "r²SCAN, from cells of slightly less and more volume with the shape and atoms relaxed, at 0 K", "program": "dft", "known_error": "In our tests of r²SCAN on three strongly magnetic metals, the net moment's fall with pressure was within 12% of the measured one in two of them, but three times too small in YFe₂, and in 29 crystals whose d ln m/d ln V was 1 or more, another meta-GGA found no magnetic order in half, and typically differed by a factor of two in the rest."}, "notes": ["The values leave out spin–orbit coupling.", "The remaining notes are on the crystal's structure and ground state.", "r²SCAN can give a metal moments that are too large, or that the real one lacks, and can choose the wrong order."], "structure": {"cell": {"a": 3.83, "c": 9.638}, "sites": [["Sr", "1a", 0, 0, 0], ["La", "1a", 0, 0, 0.3811], ["La", "1b", 0.5, 0.5, 0.649], ["Au", "1b", 0.5, 0.5, 0.2097]], "relaxed_in": "r²SCAN", "starting_structure": "a calculated one from the Alexandria database"}, "values": {"log_moment_slope_with_log_volume": 2.67, "hydrostatic_bulk_modulus_GPa": 25.1}, "ground_state": {"method": "r²SCAN", "program": "dft", "energy_above_hull_meV_per_atom": 89, "magnetic_order": "ferromagnetic"}, "notes_on_the_results": {"notes": ["With 2% less and more volume (steps of 0.02 in ln V), and the shape and atoms relaxed, in the same magnetic order, the pressure changes by +0.50 and −0.51 GPa, which is a bulk modulus of 25.1 GPa. Each 1% of volume changes a by 0.26% and c by 0.48%.", "The integral of the spin density's size, which is 0.45 μB per atom, changes by −6.27% when squeezed and by +4.39% when stretched, so d ln m/d ln V is 2.67. The net moment changes by −0.085 and +0.054 μB per formula unit."]}, "run_times": {"this_property": ["r²SCAN relaxation in a fixed cell, 7 runs (4 atoms, 1,440 k-points, spin-polarised): from 62 s (2 steps) to 2.5 min (3 steps) on 16 vCPUs (Intel Xeon), summing to 12 min."]}}